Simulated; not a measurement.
{"formula": "Sr4SnO6", "space_group": "R-3c", "property": "elastic stiffness", "method": {"name": "r²SCAN, from the stresses under strains of about 1% with the atoms relaxed, at 0 K", "program": "dft", "known_error": "In our tests of r²SCAN on semiconductors and insulators without moments, the bulk modulus was typically 6% from the measured one (167 crystals), and the shear modulus 4%, mostly too high (57)."}, "notes": ["The constants are the independent ones, in Voigt's notation, with x along a and y in the plane of a and b.", "The first three moduli are a polycrystal's, as Hill's means of Reuss's and Voigt's bounds, and they give the sound speeds and the Debye temperature. The hydrostatic bulk modulus is a single crystal's, in the limit of zero pressure. The minimum conductivity is Cahill's estimate of what vibrations alone would carry in the same solid fully disordered, at high temperature, and isn't the crystal's.", "An elastically stable crystal can still have unstable vibrations.", "The values leave out spin–orbit coupling.", "The remaining notes are on the crystal's structure and ground state.", "The gap in r²SCAN is typically 20 to 30% too narrow, by our tests."], "values": {"bulk_modulus_GPa": 97.7, "shear_modulus_GPa": 52.7, "young_modulus_GPa": 134, "poisson_ratio": 0.27, "elastically_stable": true, "elastic_constants_GPa": {"C11": 152, "C12": 66.1, "C13": 54.6, "C33": 235, "C44": 53.5, "C14": 5.7}, "density_g_per_cm3": 5.51, "hydrostatic_bulk_modulus_GPa": 96.5, "bulk_modulus_bounds_GPa": [96.5, 98.9], "shear_modulus_bounds_GPa": [51.0, 54.3], "universal_anisotropy_index": 0.35, "bulk_over_shear_modulus": 1.86, "young_moduli_along_x_y_z_GPa": [118, 118, 208], "linear_compressibilities_along_x_y_z_per_TPa": [3.98, 3.98, 2.4], "longitudinal_sound_speed_km_per_s": 5.52, "transverse_sound_speed_km_per_s": 3.09, "mean_sound_speed_km_per_s": 3.44, "debye_temperature_K": 411, "minimum_lattice_thermal_conductivity_W_per_m_K": 1.0}, "structure": {"cell": {"a": 9.895, "c": 12.044}, "sites": [["Sr", "6a", 0, 0, 0.25], ["Sr", "18e", 0.3597, 0, 0.25], ["Sn", "6b", 0, 0, 0], ["O", "36f", 0.0275, 0.1851, 0.3987]], "relaxed_in": "r²SCAN", "starting_structure": "a calculated one from the Alexandria database"}, "ground_state": {"method": "r²SCAN", "program": "dft", "energy_above_hull_meV_per_atom": 25, "magnetic_order": "none"}, "run_times": {"this_property": ["r²SCAN relaxation in a fixed cell for the elastic constants, 5 runs (22 atoms, 54 k-points): from 7 s (2 steps) to 14 s (4 steps) on 16 vCPUs (AMD EPYC), summing to 56 s."]}}